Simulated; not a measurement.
{"formula": "Sr2In2O5", "space_group": "Ima2", "property": "point defect", "of": {"defect": "interstitial H"}, "method": {"name": "r²SCAN supercell at one k-point, searched from several starting structures in PBEsol, corrected for its size, and set against HSE06's band edges", "program": "VASP 6.6.1, with our DFT code for the band edges and the permittivity, and pydefect 0.10.1 for the correction", "known_error": "Hydrogen's levels were 0.07 eV from measured ones on average in eight semiconductors; formation energies were 0.5 eV off for Schottky and Frenkel pairs, nearly all in halides, and a like calculation of neutral oxygen vacancies was 0.8 eV off."}, "notes": ["Charges from +1 to −1 were calculated, in a supercell of 90 atoms whose images lie 12.2 Å apart. There, at one mean-value k-point, away from Γ, VASP relaxed twelve defect structures with PBEsol, and then, with r²SCAN, the best at each charge that the defect held. A relaxation stops, often at its first step in the second functional, once it is predicted to gain under 4 meV more in the first or 8 meV in the second, and that gain is counted. One that runs out of steps may have up to 50 meV left. The size correction (after Kumagai and Oba) uses a static permittivity of 11.4 to 15.8 by axis.", "Only its likeliest places were calculated, so a lower one may have been missed. Only the nearest neighbours are listed, so longer bonds may be left out.", "The remaining notes are on the crystal's structure and ground state.", "The gap of an oxide of Zn, Cd, In or tetravalent Sn in r²SCAN is often half the real one."], "structure": {"cell": {"a": 15.862, "b": 6.066, "c": 5.837}, "sites": [["Sr", "8c", 0.107, 0.025, 0], ["In", "4a", 0, 0, 0.4866], ["In", "4b", 0.25, 0.5634, 0.028], ["O", "4b", 0.25, 0.6178, 0.3858], ["O", "8c", 0.0161, 0.7442, 0.2403], ["O", "8c", 0.1385, 0.0782, 0.4436]], "relaxed_in": "r²SCAN", "starting_structure": "a measured one from the Crystallography Open Database"}, "values": {"host_band_gap_eV": 2.3, "stable_charges": [1, -1], "transition_levels": [{"charges": "+1/-1", "above_valence_band_eV": 2.17, "below_conduction_band_eV": 0.13}], "formation_energy_with_fermi_level_at_valence_band_top_eV": {"+1": -0.85, "-1": 3.49}, "formation_energy_with_fermi_level_in_mid_gap_eV": 0.3, "growth_for_these_energies": {"favours_the_defect": "most", "chemical_potentials_from_elements_at_0_K_eV": {"H": -0.71}, "in_equilibrium_with": ["H₂ gas at 1000 K and 1 bar"]}}, "ground_state": {"method": "r²SCAN", "program": "our DFT code", "energy_above_hull_meV_per_atom": 46, "magnetic_order": "none"}, "notes_on_the_results": {"notes": ["Aligned by the mean electrostatic potential, HSE06's valence-band top lies 0.61 eV below r²SCAN's, and its conduction-band bottom 0.22 eV above r²SCAN's, whose gap is 1.47 eV with the supercell's settings. Unless it is said below, a deep level stays put while those edges move, so its depth changes by that edge's shift.", "The level (+1/−1) takes more than one electron at once (negative U), and there the charge 0 lies 0.10 eV higher by a hydrogen-like estimate.", "At a charge of +1, it has 1 O at 1.00 Å. At a charge of −1, it has 2 In at 2.13 to 2.27 Å and 2 Sr at 2.68 Å.", "H₂ is taken as no richer than at 1000 K and 1 bar, and all else is at 0 K. Steam and hydrogen's other gaseous compounds are counted only as solids at 0 K, so in a crystal that hydrogen reduces easily the true formation energy is higher. With the Fermi level less than 0.85 eV above the valence-band top its energy is below zero, so it would form until it had pushed the Fermi level back."]}, "run_times": {"this_property": ["Our DFT code, r²SCAN single point (18 atoms, 32 k-points): 14 s on 4 vCPUs (Intel Xeon 6975P-C).", "Our DFT code, HSE06 single point (18 atoms, 64 k-points): 2.0 min on 16 vCPUs (AMD EPYC).", "Our DFT code, r²SCAN single point with band energies (18 atoms, 64 k-points, bands at 4 k-points): 25 s on 4 vCPUs (Intel Xeon).", "Our DFT code, r²SCAN DFPT Γ-point phonons, permittivity and Born charges with their ground state (18 atoms, 120 k-points, further k-points of its own for the field's response): 1.8 min on 16 vCPUs (AMD EPYC).", "pydefect, finite-size charge corrections, 12 runs: 2 to 3 s each on 4 vCPUs (AMD EPYC), summing to 27 s.", "Its runs, timed or not, include those on the perfect crystal, and any on an element, but not those behind its hull of competing phases."]}}